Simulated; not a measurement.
{"formula": "Mg4AuIn3", "space_group": "P4/mmm", "property": "Bader charges", "method": {"name": "r²SCAN, with Bader's analysis of the density", "program": "our DFT code", "known_error": "In our tests on over 100 crystals, our DFT code's and VASP's mean charges of an element differed by 0.01 e in the median, and by about 0.3 e at most, in perchlorates, where our DFT code's match a calculation with all the electrons."}, "notes": ["Sites are numbered by element in the order of the structure's list, and are given only where an element's atoms differ by 0.05 e or more.", "A Bader charge is not an oxidation state: in a salt it's usually smaller, and in an alloy it also counts how the atoms share the space.", "Our own script averages the atoms' charges, and gives any maximum of the density on a bond between two like atoms of a non-metal or metalloid to those atoms.", "Electrons between the atoms, as in an electride, count as an atom's unless the density has a maximum there.", "The values leave out spin–orbit coupling."], "structure": {"cell": {"a": 3.255, "c": 16.224}, "sites": [["Mg", "2g", 0, 0, 0.0992], ["Mg", "2g", 0, 0, 0.3664], ["Au", "1c", 0.5, 0.5, 0], ["In", "1d", 0.5, 0.5, 0.5], ["In", "2h", 0.5, 0.5, 0.2349]], "relaxed_in": "r²SCAN", "starting_structure": "a calculated one from the Alexandria database"}, "values": {"mean_charges_e": {"Mg": 1.49, "Au": -2.03, "In": -1.31}, "charges_of_unlike_sites_e": {"Mg1": 1.56, "Mg2": 1.42, "In1": -1.39, "In2": -1.28}, "mean_basin_volumes_Å3": {"Mg": 7.4, "Au": 32.9, "In": 36.5}}, "ground_state": {"method": "r²SCAN", "program": "our DFT code", "energy_above_hull_meV_per_atom": 15, "magnetic_order": "none"}, "run_times": {"this_property": ["Our DFT code, r²SCAN single point with Bader charges (8 atoms, 484 k-points): 15 s on 4 vCPUs (AMD EPYC)."]}}